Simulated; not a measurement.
{"subject": "Diffusion of Br along the Σ7 (21-30)[0001] symmetric tilt boundary of Ru (hcp)", "series": ["Solutes and the host's own atoms diffusing along the Σ7 (21-30)[0001] symmetric tilt boundary of Ru (hcp), in which the moving element changes", "Diffusion of Br along grain boundaries of Ru (hcp), in which the boundary changes", "Diffusion of Br along the Σ7 (21-30)[0001] symmetric tilt boundary of metals, in which the host changes"], "method": "Plane-wave PAW r²SCAN, at a cutoff of 450 eV, with no spin–orbit coupling, zero-point energy, tunnelling or entropy. The periodic cell has 108 sites and one defect, 8.3 Å from its images. Its size is fixed, as are the atoms at its second boundary, 12.2 Å away. The perfect crystal's cell has 96 sites, and meshes that are about as dense. A learned potential proposed the defect's forms and the hops between them, some of several atoms at once, within about 4.5 Å of the boundary. An optimiser of ours then relaxed on r²SCAN's forces the forms that might be lowest, and the forms and saddles of the lowest routes, aiming at 0.03 eV/Å, on 6 k-points and with a Gaussian smearing of 0.25 eV. Those runs had no spin. It passed by those of the host's hops that the potential, corrected by the case's DFT results, put about 0.3 eV or more under their route's top. For some lesser hop it found only a path that stays under the route's top, and no saddle. Hops in which atoms pass from site to site in a ring round the cell were left out. Each relaxed hop was traced from end to end, in steps that move no atom by more than about 1 Å, so a short one may have no points but its ends and its top. No frequencies were calculated. Each energy is a single point on 39 k-points, with a search for lower electronic states, extrapolated from a smearing of 0.15 eV. There the program solves a few k-points and interpolates to the rest, and the search's trials take a coarser mesh. The other methods are such single points on r²SCAN's deciding structures, on 39 k-points, scaled to their own volume of Ru: PBEsol (360 eV, lengths × 0.9954) and RPBE (360 eV, lengths × 1.0116). Lengths, charges and moments are r²SCAN's. A route is a chain of hops that carries Br on without end, at least partly along the named direction, and its migration barrier is its highest point over that defect's lowest form. A guest and its vacancy or extra atom travel together, within about half the cell's width, so routes on which they part are left out. Each activation energy counts from the lowest state in its own cell, so where the boundary binds the mover it can have a higher one than the crystal and still carry more. An activation energy adds the cost of forming that defect from the lowest state of Br in the same cell, with the host's atoms taken from or given to the perfect crystal.", "known_errors": "In random cases without a gap, a second search, twice as hard and on another potential, changed the easiest direction's value by 0.03 eV on average (2% of the mean value), and by over 0.1 eV in 4 of 32, and the other direction's by 0.02 eV on average (1% of the mean value), and by over 0.1 eV in 3 of 32. In tests, mostly of metals' grain boundaries, a new search in a cell of about twice the area changed the easiest direction's value by 0.15 eV on average (8% of the mean value), and by over 0.1 eV in 7 of 12, and the other direction's by 0.13 eV on average (6% of the mean value), and by over 0.1 eV in 3 of 11. One ordered boundary or interface at 0 K isn't a real one, which is more disordered and has many routes.", "lab_check": "This sort missed its lab check, of activation energies in metals. Differences between guests in one metal were off by 0.41 eV, or 148% of their measured size. Differences between metals' self-diffusion were off by 0.50 eV, or 54% of their measured size. Most guests' measurements are of the triple product, which includes segregation, and were compared with the route's top over the guest in the perfect crystal. The median of three of our higher-energy boundaries stood for a polycrystal. Each was taken in its easiest direction, though a real polycrystal needs the harder ones too.", "clean_boundary": {"method": "r²SCAN", "crystal": "hcp", "sigma": 7, "disorientation_deg": 21.79, "energy_J_m2": 1.841, "excess_volume_A": 0.29, "work_of_separation_J_m2": 5.22, "roomiest_hole_radius_A": 2.02, "roomiest_hole_radius_in_the_bulk_A": 1.89, "repeat_in_coincidence_cells": 1, "found_by": "A search of 1,330 trials on interatomic potentials, ranked by the learned PET-MAD, varied the grains' slide, the boundary's number of atoms and its repeat, at the crystal's composition. r²SCAN relaxed the lowest candidates, and this is the lowest of those that ended soundly, or the simplest that ties with it."}, "in_the_perfect_crystal": [{"defect": "Br on a site", "searched": {"PET-MAD": {"starts": 5, "forms": 1}, "r²SCAN": {"forms": 1}}, "forms": [{"form": "A", "Br": {"neighbours_A": {"Ru": [2.56, 2.57, 2.58, 2.76, 2.77, 2.78, 2.79, 2.79, 2.8, 2.84, 2.85, 2.86]}, "next_atom_beyond_those_A": 3.67, "Voronoi_volume_A3": 14.5, "from_the_nearest_Ru_site_A": 0.18, "Bader_charge_e": -0.29}, "over_the_lowest_form_eV": {"r²SCAN": 0.0}}], "lowest_form_over_the_lowest_state_of_Br_here_eV": {"r²SCAN": 0.0, "PBEsol": 0.0, "RPBE": 0.0}}, {"defect": "Br in place of Ru, with one Ru vacancy", "searched": {"PET-MAD": {"starts": 40, "forms": 9, "paths": 40}, "r²SCAN": {"forms": 3, "paths": 2}}, "forms": [{"form": "A", "Br": {"neighbours_A": {"Ru": [2.44, 2.44, 2.47, 2.48]}, "next_atom_beyond_those_A": 2.9, "Voronoi_volume_A3": 17.3, "from_the_nearest_Ru_site_A": 0.87, "Bader_charge_e": -0.3}, "emptiest_Ru_site_before_it_was_emptied": {"neighbours_A": {"Ru": [2.64, 2.64, 2.64, 2.64, 2.64, 2.64, 2.7, 2.7, 2.7, 2.7, 2.7, 2.7]}, "next_atom_beyond_those_A": 3.78, "Voronoi_volume_A3": 13.5}, "nearest_atom_to_that_site_now_A": 1.77, "Br_to_that_A": 1.77, "over_the_lowest_form_eV": {"r²SCAN": 0.0}}, {"form": "B", "Br": {"neighbours_A": {"Ru": [2.42, 2.43, 2.43, 2.56, 2.81, 2.81]}, "next_atom_beyond_those_A": 3.17, "Voronoi_volume_A3": 17.1, "from_the_nearest_Ru_site_A": 0.92, "Bader_charge_e": -0.31}, "emptiest_Ru_site_before_it_was_emptied": {"neighbours_A": {"Ru": [2.64, 2.64, 2.64, 2.64, 2.64, 2.64, 2.7, 2.7, 2.7, 2.7, 2.7, 2.7]}, "next_atom_beyond_those_A": 3.78, "Voronoi_volume_A3": 13.5}, "nearest_atom_to_that_site_now_A": 1.79, "Br_to_that_A": 1.79, "over_the_lowest_form_eV": {"r²SCAN": 0.16}}], "lowest_form_over_the_lowest_state_of_Br_here_eV": {"r²SCAN": 1.39, "PBEsol": 1.78, "RPBE": 1.4}, "main_hops": [{"hop": 1, "between_forms": ["B", "B"], "atoms_that_move_A": [["Ru", 2.89], ["Br", 1.03]], "Br_at_the_top": {"neighbours_A": {"Ru": [2.59, 2.65, 2.65, 2.65, 2.65, 2.69, 2.7, 2.78, 2.79, 2.88, 2.88]}, "next_atom_beyond_those_A": 3.67, "Voronoi_volume_A3": 14.9, "Bader_charge_e": -0.34}, "top_over_its_two_ends_eV": {"r²SCAN": [2.58, 2.58]}, "top_over_the_lowest_form_eV": {"r²SCAN": 2.74}}], "lowest_route_in_any_direction": {"hops_in_a_repeat": 5, "repeat_A": 2.7, "highest_hop": 1, "migration_barrier_eV": {"r²SCAN": 2.74, "PBEsol": 2.72, "RPBE": 2.51}}}, {"defect": "Br as an interstitial, or on a site beside an interstitial Ru atom", "not_calculated": "The learned potential put this defect's forms, and any routes that it found, over 1 eV above another's."}], "at_the_boundary": [{"defect": "Br on a site", "searched": {"PET-MAD": {"starts": 35, "forms": 19}, "r²SCAN": {"forms": 2}}, "forms": [{"form": "A", "Br": {"height_A": 0.65, "neighbours_A": {"Ru": [2.55, 2.57, 2.58, 2.59]}, "next_atom_beyond_those_A": 2.96, "Voronoi_volume_A3": 17.6, "from_the_nearest_Ru_site_A": 0.67, "Bader_charge_e": -0.29}, "over_the_lowest_form_eV": {"r²SCAN": 0.0}}], "lowest_form_over_the_lowest_state_of_Br_here_eV": {"r²SCAN": 0.0, "PBEsol": 0.0, "RPBE": 0.0}}, {"defect": "Br in place of Ru, with one Ru vacancy", "searched": {"PET-MAD": {"starts": 292, "forms": 230, "paths": 579}, "r²SCAN": {"forms": 24, "paths": 17, "further_tops_looked_at": 24}}, "forms": [{"form": "A", "Br": {"height_A": 0.73, "neighbours_A": {"Ru": [2.53, 2.57, 2.71, 2.75, 2.9, 3.13]}, "next_atom_beyond_those_A": 3.28, "Voronoi_volume_A3": 19.6, "from_the_nearest_Ru_site_A": 0.95, "Bader_charge_e": -0.32}, "emptiest_Ru_site_before_it_was_emptied": {"height_A": 0.61, "neighbours_A": {"Ru": [2.38, 2.41, 2.55, 2.62, 2.62, 2.65, 2.65, 2.69, 2.91, 3.07, 3.07]}, "next_atom_beyond_those_A": 3.51, "Voronoi_volume_A3": 14.0}, "nearest_atom_to_that_site_now_A": 1.74, "Br_to_that_A": 1.74, "over_the_lowest_form_eV": {"r²SCAN": 0.0}}, {"form": "B", "Br": {"height_A": 1.09, "neighbours_A": {"Ru": [2.35, 2.4, 2.45, 2.45]}, "next_atom_beyond_those_A": 2.73, "Voronoi_volume_A3": 16.9, "from_the_nearest_Ru_site_A": 1.3, "Bader_charge_e": -0.34}, "emptiest_Ru_site_before_it_was_emptied": {"height_A": 1.97, "neighbours_A": {"Ru": [2.56, 2.6, 2.62, 2.62, 2.63, 2.63, 2.63, 2.65, 2.65, 2.65, 2.9]}, "next_atom_beyond_those_A": 3.69, "Voronoi_volume_A3": 13.7}, "nearest_atom_to_that_site_now_A": 1.6, "Br_to_that_A": 1.6, "over_the_lowest_form_eV": {"r²SCAN": 0.57}}, {"form": "C", "Br": {"height_A": 0.72, "neighbours_A": {"Ru": [2.33, 2.36, 2.41, 2.61, 2.63, 2.75, 2.76, 2.89]}, "next_atom_beyond_those_A": 3.05, "Voronoi_volume_A3": 14.2, "from_the_nearest_Ru_site_A": 0.17, "Bader_charge_e": -0.32}, "emptiest_Ru_site_before_it_was_emptied": {"height_A": 0.61, "neighbours_A": {"Ru": [2.38, 2.41, 2.55, 2.62, 2.62, 2.65, 2.65, 2.69, 2.91, 3.07, 3.07]}, "next_atom_beyond_those_A": 3.51, "Voronoi_volume_A3": 14.0}, "nearest_atom_to_that_site_now_A": 2.15, "Br_to_that_A": 4.26, "over_the_lowest_form_eV": {"r²SCAN": 0.85}}, {"form": "D", "Br": {"height_A": 0.86, "neighbours_A": {"Ru": [2.48, 2.5, 2.5, 2.5, 2.56, 2.71, 2.71, 2.92]}, "next_atom_beyond_those_A": 3.51, "Voronoi_volume_A3": 16.4, "from_the_nearest_Ru_site_A": 0.65, "Bader_charge_e": -0.36}, "emptiest_Ru_site_before_it_was_emptied": {"height_A": 2.08, "neighbours_A": {"Ru": [2.64, 2.64, 2.65, 2.65, 2.67, 2.69, 2.71, 2.71, 2.71, 2.74, 2.77, 2.79]}, "next_atom_beyond_those_A": 3.6, "Voronoi_volume_A3": 13.9}, "nearest_atom_to_that_site_now_A": 2.05, "Br_to_that_A": 2.05, "over_the_lowest_form_eV": {"r²SCAN": 1.3}}], "lowest_form_over_the_lowest_state_of_Br_here_eV": {"r²SCAN": 0.51, "PBEsol": 0.69, "RPBE": 0.5}, "main_hops": [{"hop": 1, "between_forms": ["C", "C"], "atoms_that_move_A": [["Br", 4.25]], "Br_at_the_top": {"height_A": 0.8, "neighbours_A": {"Ru": [2.26, 2.26, 2.31, 2.42, 2.53, 2.53]}, "next_atom_beyond_those_A": 2.87, "Voronoi_volume_A3": 13.6, "Bader_charge_e": -0.36}, "top_over_its_two_ends_eV": {"r²SCAN": [1.25, 1.25]}, "top_over_the_lowest_form_eV": {"r²SCAN": 2.1}}, {"hop": 2, "between_forms": ["one that isn't listed", "one that isn't listed"], "atoms_that_move_A": [["Ru", 3.16], ["Ru", 2.62], ["Ru", 2.21], ["Br", 1.93]], "Br_at_the_top": {"height_A": 1.08, "neighbours_A": {"Ru": [2.42, 2.49, 2.51, 2.63, 2.64, 2.76, 2.82, 2.87]}, "next_atom_beyond_those_A": 3.1, "Voronoi_volume_A3": 15.2, "Bader_charge_e": -0.34}, "top_over_the_lowest_form_eV": {"r²SCAN": 2.84}}, {"hop": 3, "between_forms": ["D", "B"], "atoms_that_move_A": [["Ru", 2.74], ["Br", 1.48]], "Br_at_the_top": {"height_A": 0.69, "neighbours_A": {"Ru": [2.38, 2.4, 2.46, 2.5, 2.55, 2.59]}, "next_atom_beyond_those_A": 2.94, "Voronoi_volume_A3": 14.8, "Bader_charge_e": -0.35}, "top_over_its_two_ends_eV": {"r²SCAN": [1.63, 2.35]}, "top_over_the_lowest_form_eV": {"r²SCAN": 2.93}}], "lowest_route_along_[0001]": {"hops_in_a_repeat": 7, "repeat_A": {"[0001]": 4.26, "[4-510]": 0.0}, "highest_hop": 1, "migration_barrier_eV": {"r²SCAN": 2.1, "PBEsol": 1.97, "RPBE": 2.0}}, "lowest_route_along_[4-510]": {"hops_in_a_repeat": 15, "repeat_A": {"[0001]": 0.0, "[4-510]": 7.15}, "highest_hop": 3, "migration_barrier_eV": {"r²SCAN": 2.93, "PBEsol": 2.91, "RPBE": 2.76}}}, {"defect": "Br as an interstitial, or on a site beside an interstitial Ru atom", "searched": {"PET-MAD": {"starts": 213, "forms": 87, "paths": 740}, "r²SCAN": {"forms": 17, "paths": 13, "further_tops_looked_at": 18}}, "forms": [{"form": "A", "Br": {"height_A": 0.59, "neighbours_A": {"Ru": [2.58, 2.58, 2.58, 2.6]}, "next_atom_beyond_those_A": 2.97, "Voronoi_volume_A3": 18.6, "from_the_nearest_Ru_site_A": 0.8, "Bader_charge_e": -0.3}, "Ru_atom_farthest_off_a_site": {"height_A": 0.49, "neighbours_A": {"Ru": [2.15, 2.49, 2.54, 2.54, 2.59, 2.61, 2.62, 2.62, 2.67]}, "next_atom_beyond_those_A": 3.47, "Voronoi_volume_A3": 13.4, "from_the_nearest_Ru_site_A": 1.49}, "Br_to_that_A": 3.97, "host_atoms_well_off_their_sites": 1, "over_the_lowest_form_eV": {"r²SCAN": 0.0}}, {"form": "B", "Br": {"height_A": 0.59, "neighbours_A": {"Ru": [2.31, 2.33, 2.34, 2.43, 2.45]}, "next_atom_beyond_those_A": 2.93, "Voronoi_volume_A3": 14.6, "from_the_nearest_Ru_site_A": 1.29, "Bader_charge_e": -0.31}, "host_atoms_well_off_their_sites": 1, "over_the_lowest_form_eV": {"r²SCAN": 0.37}}, {"form": "C", "Br": {"height_A": 0.6, "neighbours_A": {"Ru": [2.26, 2.3, 2.38, 2.39, 2.6, 2.65, 2.84]}, "next_atom_beyond_those_A": 2.89, "Voronoi_volume_A3": 13.5, "from_the_nearest_Ru_site_A": 1.67, "Bader_charge_e": -0.32}, "over_the_lowest_form_eV": {"r²SCAN": 0.52}}, {"form": "D", "Br": {"height_A": 0.83, "neighbours_A": {"Ru": [2.25, 2.26, 2.4, 2.4, 2.44, 2.66]}, "next_atom_beyond_those_A": 2.95, "Voronoi_volume_A3": 14.1, "from_the_nearest_Ru_site_A": 1.5, "Bader_charge_e": -0.33}, "host_atoms_well_off_their_sites": 1, "over_the_lowest_form_eV": {"r²SCAN": 1.09}}, {"form": "E", "Br": {"height_A": 0.39, "neighbours_A": {"Ru": [2.49, 2.51, 2.51, 2.51, 2.67, 2.91, 2.92, 3.0, 3.0, 3.1]}, "next_atom_beyond_those_A": 3.14, "Voronoi_volume_A3": 15.6, "from_the_nearest_Ru_site_A": 0.41, "Bader_charge_e": -0.31}, "Ru_atom_farthest_off_a_site": {"height_A": 0.53, "neighbours_A": {"Ru": [2.18, 2.46, 2.57, 2.63, 2.63, 2.63, 2.63, 2.65], "Br": [2.49]}, "next_atom_beyond_those_A": 3.47, "Voronoi_volume_A3": 13.2, "from_the_nearest_Ru_site_A": 1.53}, "Br_to_that_A": 2.49, "host_atoms_well_off_their_sites": 1, "over_the_lowest_form_eV": {"r²SCAN": 1.57}}, {"form": "F", "Br": {"height_A": 0.99, "neighbours_A": {"Ru": [2.33, 2.41, 2.41, 2.42, 2.47]}, "next_atom_beyond_those_A": 2.8, "Voronoi_volume_A3": 15.0, "from_the_nearest_Ru_site_A": 1.64, "Bader_charge_e": -0.34}, "host_atoms_well_off_their_sites": 1, "over_the_lowest_form_eV": {"r²SCAN": 1.88}}, {"form": "G", "Br": {"height_A": 1.36, "neighbours_A": {"Ru": [2.35, 2.39, 2.4, 2.42, 2.46]}, "next_atom_beyond_those_A": 2.97, "Voronoi_volume_A3": 14.6, "from_the_nearest_Ru_site_A": 1.12, "Bader_charge_e": -0.32}, "Ru_atom_farthest_off_a_site": {"height_A": 1.21, "neighbours_A": {"Ru": [2.34, 2.52, 2.52, 2.53, 2.57, 2.66, 2.66, 2.84, 2.85], "Br": [3.0]}, "next_atom_beyond_those_A": 3.38, "Voronoi_volume_A3": 14.4, "from_the_nearest_Ru_site_A": 1.51}, "Br_to_that_A": 3.0, "host_atoms_well_off_their_sites": 2, "over_the_lowest_form_eV": {"r²SCAN": 2.88}}], "lowest_form_over_the_lowest_state_of_Br_here_eV": {"r²SCAN": 0.97, "PBEsol": 1.09, "RPBE": 0.92}, "main_hops": [{"hop": 1, "between_forms": ["D", "B"], "atoms_that_move_A": [["Br", 2.13], ["Ru", 1.16], ["Ru", 1.0]], "Br_at_the_top": {"height_A": 0.64, "neighbours_A": {"Ru": [2.22, 2.25, 2.39, 2.44, 2.46, 2.62, 2.71]}, "next_atom_beyond_those_A": 3.34, "Voronoi_volume_A3": 13.5, "Bader_charge_e": -0.36}, "top_over_its_two_ends_eV": {"r²SCAN": [0.46, 1.17]}, "top_over_the_lowest_form_eV": {"r²SCAN": 1.55}}, {"hop": 2, "between_forms": ["E", "G"], "atoms_that_move_A": [["Ru", 1.58], ["Br", 1.36], ["Ru", 1.27]], "Br_at_the_top": {"height_A": 1.3, "neighbours_A": {"Ru": [2.36, 2.38, 2.4, 2.41, 2.49, 2.6]}, "next_atom_beyond_those_A": 2.93, "Voronoi_volume_A3": 13.8, "Bader_charge_e": -0.33}, "top_over_its_two_ends_eV": {"r²SCAN": [1.45, 0.14]}, "top_over_the_lowest_form_eV": {"r²SCAN": 3.02}}, {"hop": 3, "between_forms": ["F", "C"], "atoms_that_move_A": [["Ru", 2.63], ["Ru", 2.47], ["Br", 1.0]], "Br_at_the_top": {"height_A": 1.04, "neighbours_A": {"Ru": [2.36, 2.43, 2.46, 2.5, 2.54, 2.79, 2.93, 2.95]}, "next_atom_beyond_those_A": 3.11, "Voronoi_volume_A3": 15.2, "Bader_charge_e": -0.33}, "top_over_its_two_ends_eV": {"r²SCAN": [1.17, 2.53]}, "top_over_the_lowest_form_eV": {"r²SCAN": 3.05}}], "lowest_route_along_[0001]": {"hops_in_a_repeat": 6, "repeat_A": {"[0001]": 4.26, "[4-510]": 0.0}, "highest_hop": 1, "migration_barrier_eV": {"r²SCAN": 1.55, "PBEsol": 1.41, "RPBE": 1.47}}, "lowest_route_along_[4-510]": {"hops_in_a_repeat": 8, "repeat_A": {"[0001]": 0.0, "[4-510]": 7.15}, "highest_hop": 3, "migration_barrier_eV": {"r²SCAN": 3.05, "PBEsol": 3.13, "RPBE": 2.89}}}], "result": {"in the perfect crystal": {"carried_in_r²SCAN_by": "Br in place of Ru, with one Ru vacancy", "activation_energy_eV": {"r²SCAN": 4.13, "PBEsol": 4.5, "RPBE": 3.91}}, "along [0001]": {"carried_in_r²SCAN_by": "Br as an interstitial, or on a site beside an interstitial Ru atom", "activation_energy_eV": {"r²SCAN": 2.51, "PBEsol": 2.5, "RPBE": 2.38}}, "along [4-510]": {"carried_in_r²SCAN_by": "Br in place of Ru, with one Ru vacancy", "activation_energy_eV": {"r²SCAN": 3.43, "PBEsol": 3.6, "RPBE": 3.26}}, "segregation_energy_eV_negative_if_bound": {"r²SCAN": -2.27, "PBEsol": -2.1, "RPBE": -2.05}, "easiest_top_over_the_lowest_state_in_the_perfect_crystal_eV": {"r²SCAN": 0.24, "PBEsol": 0.4, "RPBE": 0.33}, "easiest_direction_less_the_perfect_crystal_eV": {"r²SCAN": -1.62, "PBEsol": -2.0, "RPBE": -1.53}, "agreement": "The methods agree on the sign. In r²SCAN, PBEsol and RPBE the activation energy is lower along the boundary. They span 0.47 eV, or 24% of the largest.", "with_the_segregation_energy_counted": {"about": "That difference plus the segregation energy is the change in the activation energy of the flux of Br, while it's dilute and in equilibrium with the perfect crystal. A strongly bound one soon fills its sites, and then gains less.", "easiest_direction_less_the_perfect_crystal_eV": {"r²SCAN": -3.89, "PBEsol": -4.1, "RPBE": -3.57}, "agreement": "The methods agree on the sign. In r²SCAN, PBEsol and RPBE that flux has a lower activation energy along the boundary. They span 0.53 eV, or 13% of the largest."}, "log10_rates": {"about": "The common logarithm of (kT/h) exp(−E/kT), per second, with that activation energy as E. The prefactor is assumed, and entropies and correlation are left out, so it may be off by a few powers of ten.", "at_100_C": {"easiest direction": {"r²SCAN": -21.0, "PBEsol": -20.9, "RPBE": -19.3, "spread": 1.7}, "perfect crystal": {"r²SCAN": -42.9, "PBEsol": -47.9, "RPBE": -39.9, "spread": 8.0}}, "at_400_C": {"easiest direction": {"r²SCAN": -5.6, "PBEsol": -5.6, "RPBE": -4.7, "spread": 0.9}, "perfect crystal": {"r²SCAN": -17.8, "PBEsol": -20.5, "RPBE": -16.1, "spread": 4.4}}}}, "structures": {"of": "Br as an interstitial, or on a site beside an interstitial Ru atom, at the boundary, relaxed in r²SCAN", "cell_A": [[4.2623, 7.1544, 0.0], [-4.2623, 7.1544, 0.0], [0.0, 0.0, 24.4834]], "boundary_at_z_A": 12.24, "symbols": "Ru Ru Ru Ru Ru Ru Ru Ru Ru Ru Ru Ru Ru Ru Ru Ru Ru Ru Ru Ru Ru Ru Ru Ru Ru Ru Ru Ru Ru Ru Ru Ru Ru Ru Ru Ru Ru Ru Ru Ru Ru Ru Ru Ru Ru Ru Ru Ru Ru Ru Ru Ru Ru Ru Ru Ru Ru Ru Ru Ru Ru Ru Ru Ru Ru Ru Ru Ru Ru Ru Ru Ru Ru Ru Ru Ru Ru Ru Ru Ru Ru Ru Ru Ru Ru Ru Ru Ru Ru Ru Ru Ru Ru Ru Ru Ru Ru Ru Ru Ru Ru Ru Ru Ru Ru Ru Ru Ru Br", "lowest_form_A": [[1.07, 2.71, 0.56], [3.2, 4.31, 0.59], [1.07, 0.13, 0.99], [3.2, 1.68, 1.77], [1.07, 2.33, 22.51], [3.2, 6.45, 23.43], [1.07, 4.99, 23.68], [3.2, 1.66, 23.88], [1.07, 9.87, 0.56], [3.2, 11.46, 0.59], [1.07, 7.28, 0.99], [3.2, 8.84, 1.77], [1.07, 9.48, 22.51], [3.2, 13.6, 23.43], [1.07, 12.14, 23.68], [3.2, 8.81, 23.88], [1.07, 4.82, 2.04], [3.2, 6.3, 2.3], [1.07, 2.25, 3.1], [3.2, 3.8, 3.26], [1.07, 6.86, 3.78], [3.2, 1.22, 4.24], [1.07, 4.31, 4.72], [3.2, 5.85, 4.98], [1.07, 1.75, 5.66], [3.2, 3.28, 5.91], [1.07, 6.36, 6.45], [3.2, 0.73, 6.82], [1.07, 3.8, 7.37], [3.2, 5.34, 7.61], [1.07, 1.25, 8.27], [3.2, 2.77, 8.57], [1.07, 5.87, 9.07], [3.19, 0.2, 9.4], [1.06, 3.29, 10.05], [3.21, 4.79, 10.21], [-1.07, -0.28, 11.75], [3.18, 2.31, 11.24], [1.08, 5.33, 11.59], [3.21, 4.42, 12.83], [1.06, 2.83, 12.83], [3.19, 6.91, 13.9], [1.08, 5.36, 14.06], [3.18, 2.35, 14.43], [1.06, 0.8, 14.79], [3.21, 4.84, 15.45], [1.06, 3.34, 15.62], [3.19, 0.26, 16.26], [1.07, 5.92, 16.58], [3.2, 2.82, 17.09], [1.07, 1.31, 17.38], [3.2, 5.41, 18.05], [1.07, 3.87, 18.29], [3.2, 0.79, 18.83], [1.07, 6.43, 19.22], [3.2, 3.36, 19.75], [1.07, 1.82, 19.97], [3.2, 5.9, 20.69], [1.07, 4.38, 20.95], [3.2, 1.3, 21.39], [1.06, 6.95, 21.83], [3.2, 3.89, 22.42], [1.07, 11.98, 2.04], [3.2, 13.46, 2.31], [1.06, 9.4, 3.1], [3.2, 10.95, 3.26], [1.07, 14.01, 3.79], [3.2, 8.38, 4.24], [1.07, 11.47, 4.72], [3.2, 13.0, 4.98], [1.06, 8.91, 5.66], [3.2, 10.44, 5.92], [1.06, 13.51, 6.45], [3.2, 7.89, 6.79], [1.06, 10.96, 7.37], [3.2, 12.49, 7.62], [1.06, 8.41, 8.27], [3.2, 9.94, 8.57], [1.07, 13.02, 9.06], [3.2, 7.42, 9.32], [1.07, 10.45, 10.04], [3.2, 11.99, 10.22], [1.05, 7.93, 10.87], [3.2, 9.45, 11.31], [1.07, 12.53, 11.59], [3.2, 11.6, 12.83], [1.09, 10.03, 12.83], [1.06, 15.07, 10.86], [1.08, 12.57, 14.06], [3.2, 9.48, 14.36], [1.05, 7.97, 14.78], [3.2, 12.04, 15.44], [1.07, 10.5, 15.62], [3.2, 7.47, 16.33], [1.07, 13.08, 16.59], [3.2, 10.0, 17.08], [1.06, 8.46, 17.38], [3.2, 12.56, 18.05], [1.06, 11.03, 18.29], [3.2, 7.96, 18.86], [1.06, 13.58, 19.22], [3.2, 10.51, 19.74], [1.06, 8.98, 19.97], [3.2, 13.06, 20.68], [1.07, 11.54, 20.95], [3.2, 8.46, 21.39], [1.06, 14.11, 21.83], [3.2, 11.05, 22.42], [3.69, 0.35, 12.83]], "top_of_the_easiest_route_A": [[1.07, 2.71, 0.56], [3.2, 4.31, 0.59], [1.07, 0.13, 0.99], [3.2, 1.68, 1.77], [1.07, 2.33, 22.51], [3.2, 6.45, 23.43], [1.07, 4.99, 23.68], [3.2, 1.66, 23.88], [1.07, 9.87, 0.56], [3.2, 11.46, 0.59], [1.07, 7.28, 0.99], [3.2, 8.84, 1.77], [1.07, 9.48, 22.51], [3.2, 13.6, 23.43], [1.07, 12.14, 23.68], [3.2, 8.81, 23.88], [1.06, 4.82, 2.04], [3.18, 6.3, 2.31], [1.06, 2.25, 3.1], [3.18, 3.8, 3.26], [1.05, 6.86, 3.79], [3.18, 1.22, 4.24], [1.04, 4.31, 4.72], [3.17, 5.85, 4.99], [1.04, 1.75, 5.65], [3.17, 3.29, 5.92], [1.03, 6.36, 6.46], [3.17, 0.73, 6.83], [1.03, 3.82, 7.38], [3.16, 5.35, 7.63], [1.01, 1.25, 8.22], [3.15, 2.77, 8.58], [1.02, 5.88, 9.08], [3.16, 0.23, 9.43], [1.02, 3.31, 10.03], [3.14, 4.83, 10.23], [0.96, 0.84, 10.72], [3.19, 2.31, 11.3], [1.02, 5.36, 11.6], [3.17, 4.43, 12.85], [1.05, 2.93, 12.85], [3.04, 6.9, 12.05], [1.13, 5.48, 14.03], [3.3, 2.34, 14.4], [1.16, 0.93, 14.98], [3.24, 4.87, 15.45], [1.11, 3.38, 15.62], [3.29, 0.27, 16.22], [1.11, 5.92, 16.58], [3.24, 2.84, 17.08], [1.1, 1.3, 17.45], [3.23, 5.41, 18.04], [1.1, 3.89, 18.29], [3.24, 0.79, 18.82], [1.1, 6.42, 19.21], [3.22, 3.36, 19.74], [1.09, 1.82, 19.98], [3.22, 5.9, 20.68], [1.08, 4.39, 20.96], [3.22, 1.31, 21.38], [1.08, 6.95, 21.83], [3.21, 3.9, 22.42], [1.06, 11.98, 2.04], [3.19, 13.46, 2.31], [1.06, 9.4, 3.1], [3.18, 10.95, 3.26], [1.05, 14.01, 3.78], [3.17, 8.38, 4.24], [1.04, 11.46, 4.72], [3.17, 13.0, 4.99], [1.03, 8.91, 5.68], [3.16, 10.44, 5.92], [1.03, 13.52, 6.45], [3.16, 7.88, 6.8], [1.02, 10.96, 7.38], [3.16, 12.5, 7.63], [1.02, 8.41, 8.28], [3.15, 9.95, 8.58], [1.03, 13.05, 9.07], [3.1, 7.41, 9.42], [1.01, 10.44, 10.02], [3.15, 11.98, 10.21], [0.98, 7.96, 10.97], [3.12, 9.49, 11.29], [0.99, 12.45, 11.56], [3.2, 11.62, 12.82], [1.07, 10.04, 12.83], [3.63, 14.27, 12.92], [1.14, 12.47, 14.1], [3.19, 9.5, 14.38], [1.14, 7.94, 14.62], [3.26, 12.01, 15.44], [1.1, 10.48, 15.66], [3.22, 7.43, 16.23], [1.11, 13.09, 16.59], [3.24, 9.99, 17.08], [1.11, 8.46, 17.35], [3.24, 12.57, 18.04], [1.1, 11.03, 18.28], [3.22, 7.94, 18.82], [1.1, 13.59, 19.22], [3.22, 10.51, 19.74], [1.09, 8.98, 19.95], [3.22, 13.06, 20.68], [1.08, 11.54, 20.96], [3.21, 8.46, 21.38], [1.08, 14.11, 21.83], [3.21, 11.05, 22.42], [1.03, 0.22, 12.89]]}, "run_times": ["search for forms and paths on the learned potential PET-MAD, 32 runs (95 to 109 atoms): 2 to 1,459 s each on 8 vCPUs (AMD EPYC, Intel Xeon).", "search for forms and paths on the learned potential PET-MAD, 2 runs (107 to 109 atoms): 2,529 to 4,290 s each on 16 vCPUs (AMD EPYC).", "force constants on the learned potential PET-MAD, from which DFT's optimiser starts, 26 runs (107 to 109 atoms): 30 to 189 s each on 8 vCPUs (AMD EPYC, Intel Xeon).", "r²SCAN relaxations of forms, paths and saddles in the DFT code, 34 runs (107 to 109 atoms): 9 to 231 s each on one H100.", "r²SCAN single point, with a search for lower electronic states, in the DFT code, 18 runs (107 to 109 atoms): 35 to 57 s each on one H100.", "PBEsol stresses of the perfect crystal, for its lattice, in the DFT code (2 atoms): 13 s on 16 vCPUs (AMD EPYC).", "PBEsol single point, with a search for lower electronic states, in the DFT code, 13 runs (95 to 109 atoms): 238 to 793 s each on 8 vCPUs (AMD EPYC, AMD EPYC 9755, Intel Xeon).", "RPBE stresses of the perfect crystal, for its lattice, in the DFT code (2 atoms): 13 s on 16 vCPUs (AMD EPYC).", "RPBE single point, with a search for lower electronic states, in the DFT code, 13 runs (95 to 109 atoms): 251 to 791 s each on 8 vCPUs (AMD EPYC, AMD EPYC 9755, Intel Xeon).", "r²SCAN single point, with a search for lower electronic states, in the DFT code (108 atoms): 37 s on one H200.", "r²SCAN relaxations of forms, paths and saddles in the DFT code, 6 runs (95 to 96 atoms): 349 to 1,233 s each on 8 vCPUs (AMD EPYC 9755).", "r²SCAN single point, with a search for lower electronic states, in the DFT code, 5 runs (95 to 96 atoms): 676 to 1,173 s each on 8 vCPUs (AMD EPYC, AMD EPYC 9755)."]}